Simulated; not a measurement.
{"film": "amorphous In–Ga oxide (In:Ga = 3:1)", "defect": "one added H", "method": "Plane-wave PAW DFT in VASP 6.6.1, with the potentials In_d, Ga_d_GW, Zn, O and H, at 450 eV, in a periodic amorphous cell of about 72 metal atoms, made self-consistent at the one k-point (¼, ¼, ¼). Each run begins with a rough one in PBEsol, which in a charged cell gives a BRMIX warning, as it starts from neutral atoms. Every run is a single point at a structure that r²SCAN relaxed in our DFT code, in a cell that a learned potential had quenched. A defect's structure is a minimum from a search about one site. It needn't be the lowest there, nor its charge the stable one. The cell has one defect for about 100 O, and a uniform background cancels any charge. Its O are matched to the perfect film's by the least movement, which also names any vacant site, and a distance from the defect is from the nearest of that site and its H. r²SCAN and LAK are meta-GGAs, and HSE06 is a screened hybrid. A quadrupole coupling, as NMR sees it, is C_Q = eQV_zz/h, where V_zz is the largest principal value in size of the electric field gradient at the nucleus, with the atoms at rest and no spin. η is that tensor's asymmetry, from 0 to 1, and near 1 the sign of C_Q means little. Q is 2.85783 for ²H, −25.58 for ¹⁷O, 772 for ¹¹⁵In, 107 for ⁷¹Ga and 122 for ⁶⁷Zn, in mb (Pyykkö, Mol. Phys. 116, 1328, 2018), the last good to 8%. The cores are frozen, so their polarisation is left out. The atoms described are any H, any hydroxyl's O, the nearest metal to any H on metal and, where electrons are trapped, the nearby metal or pair of metals whose spheres gain most s electrons in r²SCAN. Beside an H, those must also match the metals that hold the electrons in our DFT code. If that leaves no O or no metal, the most changed one is added, which is that within 4 Å whose 1s level the defect moves most, up or down. In, Ga and Zn count as bonded to O within 2.65, 2.35 and 2.5 Å, and to H within 2.45, 2.2 and 2.25, and H to O within 1.3.", "film's_making": "The film is modelled by 8 cubic, periodic and stoichiometric cells of 180 atoms, with no surface and no hydrogen of their own. A learned potential cooled each from a melt, at 10 K/ps from 1,900 to 700 K, at no pressure. r²SCAN relaxed the cells to zero pressure, though a cube keeps a shear stress of about 1 GPa, and aged them: it put a vacancy (neutral, and +2) or a proton at each O, or a hydride beside each metal atom, relaxed, undid that and relaxed again, and kept any form that was over 0.04 eV lower with no O–O or metal–metal bond. A wider search can still find lower ones. A sputtered or ALD film isn't made so, and its structure may differ.", "known_errors": "Against PySCF's r²SCAN with all electrons in 11 small molecules, the gradients at In, Ga and Zn were on average 10 to 12% too small with the usual potentials, and 2 to 4% with semicore ones, which free the next s and p shells. With either they were about 4% too small at O, and 3% too large at H. In four cells of amorphous InGaZnO₄, semicore potentials raised In's by 10%, Ga's by 9% and Zn's by 4%. No value here is corrected for that. In five defects' cells with the usual potentials, a cutoff of 600 eV or four k-points moved an element's in r²SCAN by under 1% on average. No larger cell was tried, and no second code has repeated a film.", "lab_check": "Against seven measured couplings of Zn, Ga and O in crystalline oxides and hydroxides, r²SCAN's median miss was 20%, which misses our bar of 15%, LAK's 20% and HSE06's 18%. r²SCAN's were 20 to 26% too small at three Ga, 43% at the one Zn, and up to 17% too large at three O. With semicore potentials, which we tried afterwards, its median miss was 18%. We found none at In or H, or in a film.", "series": "Quadrupole couplings: added H atoms in amorphous In–Ga oxide (In:Ga = 3:1)", "cell": {"name": "cell 8, site 112", "atoms_with_no_defect": "In54 Ga18 O108", "side_Å": 13.25, "film's_density_g/cm³": 6.51}, "charge": "+1", "hydrogen_is": "a hydroxyl", "atoms_within_4_Å_of_the_defect_or_described_below,_by_their_numbers_in_this_cell,_xyz_in_Å": "H 180: 0.00 0.00 0.00; O 110: -0.01 0.90 -0.38; O 89: -0.80 -1.63 1.13; In 30: -2.18 1.22 -0.45; O 90: -1.55 1.34 1.76; O 162: 2.04 -1.31 1.21; In 23: 0.29 2.37 1.28; O 95: 1.76 -0.48 -2.23; In 0: 1.91 -2.02 -0.73; In 42: 1.95 1.55 -1.75; O 112: -2.00 -0.61 -2.22; In 1: -0.75 -0.27 2.96; O 129: 1.06 0.95 2.78; O 96: 0.25 -2.98 -1.66; O 120: 1.60 3.11 -0.28; Ga 60: 2.63 -0.03 2.34; In 39: -2.86 -2.00 0.98; O 84: -3.67 -0.18 0.01; In 45: 0.25 -3.33 1.82; O 158: 0.47 1.99 -3.24; O 86: -2.19 2.18 -2.36; In 4: -1.23 0.67 -3.71; In 48: -1.66 -2.73 -2.37", "nuclei": [{"nucleus": "²H of atom 180", "is": "a hydroxyl's H", "neighbours_(and_how_many_O_each_metal_has)": "nearest O at 0.979 and 2.14 Å; its O has In at 2.19 Å (6 O), In at 2.24 Å (6 O), In at 2.48 Å (6 O)", "C_Q_MHz": {"r²SCAN": 0.258, "LAK": 0.258, "HSE06": 0.259}, "η": {"r²SCAN": 0.04, "LAK": 0.04, "HSE06": 0.04}}, {"nucleus": "¹⁷O of atom 110", "is": "a hydroxyl's O", "neighbours_(and_how_many_O_each_metal_has)": "In at 2.19 Å (6 O), In at 2.24 Å (6 O), In at 2.48 Å (6 O); H at 0.979 Å", "from_the_defect_Å": 0.98, "in_the_perfect_film": "In at 2.07 Å (6 O), In at 2.09 Å (6 O), In at 2.19 Å (6 O)", "moved_from_there_Å": 0.26, "in_the_perfect_film_in_r²SCAN": {"C_Q_MHz": 4.82, "η": 0.76}, "C_Q_MHz": {"r²SCAN": -5.78, "LAK": -6.1, "HSE06": -5.73}, "η": {"r²SCAN": 0.63, "LAK": 0.57, "HSE06": 0.65}}, {"nucleus": "¹¹⁵In of atom 23", "is": "the most changed metal within 4 Å", "neighbours": "O at 2.11, 2.16, 2.16, 2.20, 2.20 and 2.24 Å; nearest metal In at 3.17 Å", "from_the_defect_Å": 2.71, "in_the_perfect_film": "O at 2.09, 2.13, 2.20, 2.22, 2.22 and 2.24 Å; nearest metal In at 3.12 Å", "moved_from_there_Å": 0.05, "in_the_perfect_film_in_r²SCAN": {"C_Q_MHz": -161, "η": 0.51}, "C_Q_MHz": {"r²SCAN": -148, "LAK": -147, "HSE06": -156}, "η": {"r²SCAN": 0.58, "LAK": 0.59, "HSE06": 0.58}}], "other_atoms_within_4_Å": {"columns": "the atom (and its neighbours), its distance from the defect in Å, C_Q in MHz in the perfect film in r²SCAN, the same here in r²SCAN, LAK and HSE06, and η here in r²SCAN", "rows": ["O 89 (In3) 2.14 4.54 4.08 3.84 4.22 0.57", "In 30 (6 O) 2.54 -225 -136 -137 -143 0.72", "O 90 (In4) 2.70 1.44 1.12 0.96 1.27 0.13", "O 162 (InGa) 2.71 -5.76 -5.96 -5.54 -6.31 0.68", "O 95 (In2Ga) 2.88 5.69 5.79 5.32 6.05 0.38", "In 0 (5 O) 2.88 198 145 143 153 0.31", "In 42 (6 O) 3.05 -147 -187 -184 -198 0.97", "O 112 (In3Ga) 3.05 2.70 2.82 2.62 3.02 0.80", "In 1 (6 O) 3.07 157 135 134 140 0.56", "O 129 (In3Ga) 3.12 1.75 1.66 1.64 1.70 0.44", "O 96 (In2Ga) 3.42 4.35 4.40 3.94 4.70 0.36", "O 120 (In4) 3.51 -2.63 1.90 1.82 1.95 0.86", "Ga 60 (4 O) 3.52 -24.7 -24.1 -24.3 -25.4 0.23", "In 39 (6 O) 3.62 174 157 156 165 0.75", "O 84 (In3Ga) 3.68 2.03 -1.98 -1.83 -2.12 0.80", "In 45 (5 O) 3.80 -259 -248 -247 -261 0.74", "O 158 (In4) 3.83 1.22 1.36 1.25 -1.45 0.89", "O 86 (In3Ga) 3.89 4.35 4.73 4.53 4.88 0.10", "In 4 (6 O) 3.96 -139 -143 -139 -149 0.86", "In 48 (5 O) 3.98 -188 -181 -178 -190 0.96"]}, "run_times": ["r²SCAN ground state, with core levels and field gradients, in VASP, 2 runs (180 to 181 atoms): 496 to 809 s each on 16 vCPUs (AMD EPYC).", "LAK ground state, with core levels and field gradients, in VASP (181 atoms): 1,588 s on 16 vCPUs (Intel Xeon).", "HSE06 ground state, with core levels and field gradients, in VASP (181 atoms): 3,206 s on 16 vCPUs (Intel Xeon)."]}